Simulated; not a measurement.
{"formula": "LiNbO3", "space_group": "R3c", "property": "surface energy and band edges", "of": {"face": "(1 0 -1 1)", "terminations": ["half a plane of O, with O at 0.47 Å and Nb at 0.93 Å beneath it as cut", "half a plane of O, with Li at 0.27 Å beneath it as cut"]}, "method": {"name": "r²SCAN on a slab, with HSE06 for the band edges that are marked so", "program": "dft", "known_error": "We haven't tested such a face's values against measurement."}, "notes": ["The cut leaves half of one plane on each side, and a face that ends in a whole plane can have very different values.", "The cut breaks 12.0 Li–O (2.05 to 2.24 Å) and 12.0 Nb–O (1.88 to 2.14 Å) bonds per nm², for the two new faces together.", "The slab's two sides differ, so its energy and stress are their means, and any pair of numbers is in the order of the terminations.", "The slab is bare and stoichiometric. A learned potential (PET-OMat) chose its cut and starting positions, from which r²SCAN relaxed it, with its middle held. A reconstruction may have been missed.", "The remaining notes are on the crystal's structure and ground state.", "In a wide-gap oxide of Ti, V, Nb, Ta, Mo or W, the gap in r²SCAN is typically 0 to 15% below the measured edge of absorption, by our tests."], "caution": "Some of these results are doubtful; see the notes after them.", "values": {"mean_surface_energy_J_per_m2": 1.38, "ionisation_energy_eV": null, "electron_affinity_eV": null, "mean_tensile_surface_stress_averaged_over_directions_N_per_m": -1.0, "outer_atoms_move_out_from_slab_middle_A": [{"O": 0.48}, {"O": -0.16}]}, "structure": {"cell": {"a": 5.138, "c": 13.885}, "sites": [["Li", "6a", 0, 0, 0], ["Nb", "6a", 0, 0, 0.218], ["O", "18b", 0.0448, 0.3436, 0.281]], "relaxed_in": "r²SCAN", "starting_structure": "a measured one from the Crystallography Open Database", "slab": {"atoms": 100, "thickness_A": 21.2, "surface_cell": {"a": 5.14, "b": 9.72, "gamma": 90.0}}}, "ground_state": {"method": "r²SCAN", "program": "dft", "energy_above_hull_meV_per_atom": 0, "magnetic_order": "none"}, "notes_on_the_results": {"notes": ["Once relaxed, the slab seems to have an electric field inside, which tilts its levels from one face to the other. So its levels are unreliable, and aren't given as values.", "Relaxing moves Li atoms by up to 2.6 Å, so the values are of a face that has rearranged, and may no longer end as it was cut."]}, "run_times": {"this_property": ["The learned potential PET-OMat, first guess at the structure, which DFT may not use (10 atoms): 10 s on 4 vCPUs (AMD EPYC).", "The learned potential PET-OMat, screening and relaxations of candidate slabs, 4 runs (at most 128 atoms): from 1.8 min (1 face) to 9.2 min (13 faces) on 16 vCPUs, summing to 15 min.", "r²SCAN single point, 10 runs: from 26 s (40 atoms, 12 k-points, cell with vacuum) to 26 min (100 atoms, 66 k-points, cell with vacuum) on 16 vCPUs (AMD EPYC), summing to 39 min.", "r²SCAN single point, 5 runs: from 6 s (10 atoms, 112 k-points) to 28 s (40 atoms, 6 k-points, cell with vacuum) on 4 vCPUs (AMD EPYC), summing to 62 s.", "r²SCAN relaxation in a fixed cell, 4 runs (cell with vacuum): from 2.4 min (40 atoms, 9 k-points, 9 steps) to 15 min (100 atoms, 8 k-points, 9 steps) on 16 vCPUs (AMD EPYC), summing to 24 min.", "r²SCAN single point with band energies, 2 runs (12 k-points, cell with vacuum): 2.5 min (60 atoms, bands at 29 k-points) and 4.4 min (100 atoms, bands at 22 k-points) on 16 vCPUs (AMD EPYC).", "r²SCAN single point with band energies (10 atoms, 4×4×4 k-mesh, bands at 1 k-point): 3 s on 4 vCPUs (AMD EPYC).", "HSE06 single point with band energies (10 atoms, 4×4×4 k-mesh, bands at 5 k-points): 54 s on 16 vCPUs (Intel Xeon).", "HSE06 single point, 2 runs (6 k-points, cell with vacuum): 4.5 min (40 atoms) and 12 min (60 atoms) on 16 vCPUs (AMD EPYC).", "Together these used 28 vCPU-hours.", "These runs were for 4 cuts of its faces together."]}}